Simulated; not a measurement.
{"material": "amorphous SiO₂/largely crystalline HfO₂ with an oxide layer of 75% Dy and 25% Sr", "family": "dipole layers between amorphous silica and largely crystalline hafnia", "design": {"dopant": "Dy", "codopant": "Sr", "share": 25}, "added_cations_1e14_per_cm2": {"Dy": 5.44, "Sr": 1.81}, "method": "Learned potentials made this structure. NEP89 quenched the two films, and PET-MAD relaxed them, and then, with every mass set to 25 u, melted the middle of the stack at 5000 K, held it at 3200 K for 4.5 ps, cooled it to 1400 K in 9 ps and then to 100 K, and relaxed it. r²SCAN in our DFT code at 500 eV (PAW, Γ point, dipole correction) then relaxed it for up to 12 steps, towards 0.12 eV/Å. Atoms tagged 0 stayed where the potentials put them, and those tagged 2 moved as one body. The undoped stacks' and crystalline oxides' values were calculated beforehand in our DFT code, with the same PAW files. A threshold shift is the vacuum step of a blank, which is the same stack with a layer of HfO₂, less this stack's. The learned potential is poor for open 4f shells, so it melted Y in place of Dy, and only the DFT relaxation tells the two apart. There Dy is trivalent, with its 4f electrons held in the core, so their levels are left out of the gap.", "check_against_measurements": "This method missed its check: for six elements, differences between mean shifts were 0.32 V off, where 0.25 was allowed and predicting no change gives 0.44. That supports a large change's direction, and not its size. The other quantities are unchecked. Measured with Dy alone, in other stacks: about −0.25 V from a 1 nm cap, of which an unknown share reached the interface (Van Elshocht et al., Journal of Vacuum Science and Technology B 27, 209, 2009). Measured with Sr alone, in other stacks: the most negative of five caps of unknown dose (Kirsch et al., Applied Physics Letters, 2008), whose shifts were 0.25 to 0.6 V in size (Sivasubramani et al., VLSI Symposium 2007).", "limits": "There is no silicon channel, gate metal or fixed charge, and the layer was put at the interface by hand. The potentials have no explicit long-range electrostatics. PET-MAD's energies favour large dipoles more than r²SCAN's do, so it probably exaggerates differences between layers. The slab's free faces can set its gap. The melt's height is fixed by an assumed volume for each oxide, which the added thickness mostly repeats.", "note": "This is one small glass. Its step scatters from glass to glass by 0.6 to 1.2 V, depending on the layer, so only the mean of many is a prediction. A state's shares are as our DFT code divides it among the atoms, and another division would give other shares.", "caution": "Some of these results are doubtful; see the notes after them.", "zero_of_the_shifts": "The blank only adds HfO₂ to HfO₂, which should shift nothing, yet its vacuum step lies 0.26 ± 0.05 V from that of the stack with no layer, for an unknown cause. So the zero of these shifts is unsure by about that much, and those from the blank were mostly more negative than the measured ones.", "threshold_shift_of_all_cells_V": {"mean": -0.654, "standard_error": 0.077, "cells": 128, "mean_from_the_stack_with_no_layer": -0.39}, "r2SCAN": {"vacuum_step_hafnia_less_silica_eV": -1.345, "slab_gap_eV": 4.413, "highest_filled_state_shares": {"Si": 0.0, "O": 0.94, "Hf": 0.06, "Dy": 0.0, "Sr": 0.0}, "lowest_empty_state_shares": {"Si": 0.05, "O": 0.61, "Hf": 0.11, "Dy": 0.14, "Sr": 0.09}, "threshold_shift_V": -0.051, "largest_force_left_eV_per_angstrom": 0.12, "dopants": {"Dy": {"effective_coordination_number": 5.07, "oxygen_bond_angstrom": 2.251, "share_of_its_oxygens_on_Si": 0.62, "share_of_its_oxygens_on_Hf": 0.42}, "Sr": {"effective_coordination_number": 5.58, "oxygen_bond_angstrom": 2.635, "share_of_its_oxygens_on_Si": 0.5, "share_of_its_oxygens_on_Hf": 0.67}}, "Si_O_Si_bridges": 38, "oxygens_on_one_Si": 20, "O_O_bonds": 0}, "structure_from_the_learned_potentials": {"cell_angstrom": [10.5, 10.5, 29.0], "elements": "Si O O Si O O O O O O O O O O Si O O O O Si O Si O Si O O O Si O O Si O Si Si O O O O O Si O O Si Si Si Si Si O O O O O O Si Si O O O Si Si Si Si O O O O O O Si Si O O O O Hf O O Hf Hf O O Hf O O O O O Hf Hf O O Hf Hf O O Hf O O O O O Hf O O O Hf Hf Hf O O Hf O O O Hf O O O O O O O O Hf O Hf Hf Hf Hf O O O O O O O O Hf Hf Hf Hf O O O O O Dy Sr O Dy O Dy O Sr Dy O O O Dy O O Dy O", "tags": "1001111100110100100000001010110110011001000101000001100100111100111110012212212222211111122211212111212122211212122211221122112121112212122211111111111111111111111", "positions_angstrom": [[5.304, 5.179, 9.751], [6.033, 1.217, 6.182], [3.886, 8.082, 8.498], [4.212, 10.07, 14.428], [2.002, 8.449, 12.225], [9.339, 4.241, 11.442], [9.937, 0.685, 9.826], [5.151, 6.442, 10.687], [4.447, 2.524, 7.909], [1.002, 2.716, 5.146], [2.05, 3.91, 15.209], [6.667, 4.415, 10.296], [8.086, 0.843, 7.868], [1.541, 7.771, 9.679], [3.244, 1.565, 8.439], [6.092, 9.52, 7.715], [9.052, 7.903, 16.369], [9.304, 9.105, 7.917], [6.905, 5.936, 5.911], [1.547, 9.244, 5.749], [5.449, 5.414, 8.161], [9.769, 4.477, 8.378], [0.288, 3.91, 7.278], [2.596, 6.413, 5.872], [7.901, 7.887, 12.2], [10.462, 9.365, 5.47], [7.977, 9.517, 10.045], [6.982, 0.121, 6.885], [0.135, 8.986, 14.168], [4.245, 1.173, 14.091], [2.14, 1.703, 5.76], [7.72, 2.291, 11.385], [9.89, 9.593, 19.172], [4.805, 9.402, 8.686], [7.857, 9.764, 5.816], [8.825, 3.392, 9.129], [0.55, 6.318, 11.774], [8.753, 5.523, 7.688], [1.642, 5.239, 5.274], [3.066, 3.341, 10.802], [5.622, 3.816, 6.01], [9.032, 7.354, 5.854], [8.516, 5.862, 6.124], [8.621, 9.151, 11.496], [4.952, 2.414, 6.358], [7.442, 8.261, 16.284], [9.152, 8.893, 6.282], [4.192, 6.049, 5.853], [2.104, 0.169, 5.208], [2.278, 7.878, 5.167], [9.487, 4.816, 5.263], [2.796, 1.991, 9.927], [0.379, 9.08, 18.007], [5.515, 5.344, 6.526], [2.284, 7.912, 8.25], [5.217, 9.545, 10.242], [2.138, 6.531, 7.427], [2.01, 1.713, 7.397], [8.907, 10.355, 8.927], [0.967, 7.809, 11.165], [0.282, 4.9, 11.02], [8.037, 3.614, 10.539], [3.814, 0.082, 8.276], [1.738, 9.137, 7.353], [0.191, 5.242, 9.46], [8.432, 10.459, 12.459], [3.894, 4.366, 9.909], [1.294, 0.508, 12.848], [1.461, 9.48, 13.404], [0.465, 4.179, 5.688], [3.65, 2.209, 5.411], [2.718, 9.469, 14.442], [7.284, 10.079, 23.788], [2.037, 3.068, 23.805], [6.835, 8.339, 19.586], [2.037, 10.072, 23.793], [4.48, 6.565, 23.854], [2.767, 8.094, 19.643], [5.909, 3.068, 22.314], [9.724, 3.072, 23.851], [7.284, 3.075, 23.781], [0.664, 10.073, 22.321], [9.726, 6.575, 23.845], [1.088, 6.574, 20.083], [4.794, 9.99, 15.921], [8.641, 2.942, 19.639], [6.14, 3.089, 20.131], [10.341, 4.102, 15.047], [4.951, 3.112, 18.316], [2.036, 6.575, 23.804], [4.48, 3.062, 23.849], [0.666, 3.074, 22.33], [2.268, 4.849, 19.715], [8.894, 8.305, 19.42], [10.049, 4.822, 22.036], [2.467, 5.479, 16.412], [2.073, 8.32, 21.842], [9.055, 5.249, 18.618], [6.325, 10.145, 20.228], [5.023, 2.794, 16.359], [7.321, 8.322, 21.837], [6.04, 1.019, 16.082], [10.047, 8.324, 22.03], [1.093, 4.745, 17.972], [2.076, 4.825, 21.849], [8.579, 8.323, 23.419], [3.328, 1.315, 23.427], [7.405, 1.321, 19.722], [3.732, 6.237, 19.986], [7.322, 4.83, 21.832], [1.977, 1.231, 19.669], [4.48, 10.065, 23.852], [6.298, 1.475, 18.075], [9.726, 10.073, 23.844], [8.576, 1.323, 23.416], [7.32, 1.323, 21.83], [8.841, 0.279, 18.754], [4.362, 6.136, 16.102], [10.048, 1.326, 22.032], [4.793, 1.316, 22.03], [2.944, 10.069, 19.507], [6.194, 4.796, 18.086], [4.798, 4.819, 22.039], [3.328, 8.315, 23.427], [9.573, 3.037, 16.494], [4.807, 6.465, 18.096], [8.576, 4.822, 23.419], [10.218, 3.269, 18.401], [5.91, 10.068, 22.319], [0.89, 3.209, 20.204], [3.374, 2.669, 19.473], [0.407, 10.195, 20.281], [2.072, 1.327, 21.842], [4.796, 8.316, 22.036], [6.431, 6.475, 20.153], [7.286, 6.574, 23.798], [0.162, 2.786, 13.601], [0.667, 6.573, 22.327], [5.915, 6.569, 22.324], [3.332, 4.816, 23.432], [7.501, 4.733, 19.693], [4.756, 8.261, 19.006], [3.585, 4.678, 18.019], [10.172, 8.749, 11.266], [1.52, 3.841, 11.268], [7.051, 7.423, 14.954], [2.425, 2.37, 13.696], [6.472, 4.864, 15.426], [6.983, 1.745, 14.504], [10.418, 6.879, 17.902], [2.488, 7.129, 17.812], [9.922, 1.488, 11.867], [7.441, 9.902, 16.273], [9.913, 0.018, 16.227], [6.27, 1.13, 12.673], [8.763, 5.096, 14.416], [5.244, 9.551, 13.273], [0.574, 6.054, 15.695], [5.738, 8.118, 11.699], [3.819, 2.994, 12.168], [6.708, 7.6, 17.603], [9.19, 7.208, 14.222], [0.802, 1.585, 18.091]]}, "structure_after_r2SCAN": {"cell_angstrom": [10.5, 10.5, 29.0], "elements": "Si O O Si O O O O O O O O O O Si O O O O Si O Si O Si O O O Si O O Si O Si Si O O O O O Si O O Si Si Si Si Si O O O O O O Si Si O O O Si Si Si Si O O O O O O Si Si O O O O Hf O O Hf Hf O O Hf O O O O O Hf Hf O O Hf Hf O O Hf O O O O O Hf O O O Hf Hf Hf O O Hf O O O Hf O O O O O O O O Hf O Hf Hf Hf Hf O O O O O O O O Hf Hf Hf Hf O O O O O Dy Sr O Dy O Dy O Sr Dy O O O Dy O O Dy O", "tags": "1001111100110100100000001010110110011001000101000001100100111100111110012212212222211111122211212111212122211212122211221122112121112212122211111111111111111111111", "positions_angstrom": [[5.314, 5.137, 9.755], [6.033, 1.217, 6.182], [3.886, 8.082, 8.498], [4.583, 10.025, 14.284], [2.243, 8.382, 12.252], [9.235, 4.516, 11.427], [10.018, 0.68, 9.745], [5.358, 6.415, 10.686], [4.447, 2.524, 7.909], [1.002, 2.716, 5.146], [2.322, 3.727, 15.295], [6.614, 4.229, 10.25], [8.086, 0.843, 7.868], [1.645, 7.704, 9.698], [3.244, 1.565, 8.439], [6.092, 9.52, 7.715], [9.353, 7.808, 16.36], [9.304, 9.105, 7.917], [6.905, 5.936, 5.911], [1.547, 9.244, 5.749], [5.449, 5.414, 8.161], [9.769, 4.477, 8.378], [0.288, 3.91, 7.278], [2.596, 6.413, 5.872], [8.266, 7.944, 12.277], [10.462, 9.365, 5.47], [8.1, 9.511, 10.159], [6.982, 0.121, 6.885], [0.435, 8.985, 14.174], [4.809, 1.133, 13.983], [2.14, 1.703, 5.76], [7.96, 2.329, 11.473], [10.186, 9.481, 19.139], [4.805, 9.402, 8.686], [7.857, 9.764, 5.816], [8.912, 3.374, 9.191], [0.649, 6.346, 11.795], [8.753, 5.523, 7.688], [1.642, 5.239, 5.274], [2.942, 3.375, 10.813], [5.622, 3.816, 6.01], [9.032, 7.354, 5.854], [8.516, 5.862, 6.124], [8.943, 9.208, 11.552], [4.952, 2.414, 6.358], [7.738, 8.14, 16.288], [9.152, 8.893, 6.282], [4.192, 6.049, 5.853], [2.104, 0.169, 5.208], [2.278, 7.878, 5.167], [9.487, 4.816, 5.263], [2.798, 2.009, 9.925], [0.683, 8.984, 17.978], [5.515, 5.344, 6.526], [2.284, 7.912, 8.25], [5.274, 9.555, 10.204], [2.138, 6.531, 7.427], [2.01, 1.713, 7.397], [8.934, 10.361, 8.919], [1.169, 7.802, 11.199], [0.219, 5.014, 10.96], [8.074, 3.646, 10.571], [3.814, 0.082, 8.276], [1.738, 9.137, 7.353], [0.123, 5.386, 9.41], [8.845, 10.537, 12.475], [3.862, 4.414, 10.0], [1.47, 0.474, 12.653], [1.688, 9.51, 13.324], [0.465, 4.179, 5.688], [3.65, 2.209, 5.411], [2.976, 9.803, 14.297], [7.583, 9.962, 23.763], [2.335, 2.951, 23.78], [7.136, 8.22, 19.569], [2.335, 9.956, 23.768], [4.778, 6.448, 23.829], [3.062, 8.0, 19.622], [6.207, 2.952, 22.289], [10.022, 2.955, 23.826], [7.582, 2.959, 23.756], [0.962, 9.957, 22.296], [10.024, 6.459, 23.82], [1.366, 6.475, 20.059], [5.067, 9.854, 15.8], [8.916, 2.833, 19.583], [6.423, 2.969, 20.113], [10.658, 4.016, 15.042], [5.216, 2.998, 18.3], [2.335, 6.459, 23.779], [4.778, 2.946, 23.824], [0.964, 2.958, 22.305], [2.547, 4.762, 19.702], [9.193, 8.193, 19.386], [10.348, 4.706, 22.011], [2.776, 5.353, 16.398], [2.371, 8.204, 21.817], [9.342, 5.158, 18.605], [6.639, 10.026, 20.205], [5.192, 2.618, 16.359], [7.619, 8.206, 21.812], [6.294, 0.902, 16.088], [10.346, 8.208, 22.005], [1.382, 4.653, 17.959], [2.374, 4.709, 21.824], [8.877, 8.207, 23.394], [3.627, 1.199, 23.402], [7.688, 1.209, 19.696], [4.014, 6.147, 19.992], [7.621, 4.714, 21.807], [2.259, 1.118, 19.641], [4.778, 9.949, 23.827], [6.586, 1.374, 18.052], [10.024, 9.957, 23.819], [8.874, 1.206, 23.39], [7.618, 1.207, 21.805], [9.136, 0.173, 18.736], [4.667, 6.007, 16.092], [10.346, 1.21, 22.006], [5.091, 1.2, 22.005], [3.252, 9.977, 19.498], [6.484, 4.657, 18.053], [5.096, 4.703, 22.014], [3.627, 8.198, 23.402], [9.876, 2.944, 16.478], [5.095, 6.36, 18.09], [8.874, 4.706, 23.394], [10.515, 3.177, 18.382], [6.209, 9.952, 22.294], [1.172, 3.1, 20.177], [3.653, 2.549, 19.458], [0.694, 10.079, 20.257], [2.371, 1.211, 21.817], [5.095, 8.2, 22.011], [6.714, 6.354, 20.121], [7.584, 6.458, 23.773], [0.482, 2.729, 13.58], [0.965, 6.457, 22.302], [6.213, 6.453, 22.299], [3.63, 4.7, 23.407], [7.784, 4.616, 19.661], [5.054, 8.159, 18.992], [3.878, 4.583, 18.035], [10.469, 8.856, 11.221], [1.328, 3.81, 11.051], [7.367, 7.31, 14.95], [2.697, 2.094, 13.879], [6.826, 4.823, 15.439], [7.445, 1.629, 14.669], [10.726, 6.774, 17.875], [2.798, 7.01, 17.808], [10.289, 1.601, 11.719], [7.694, 9.77, 16.307], [10.144, -0.009, 16.231], [6.814, 1.016, 12.792], [9.09, 5.032, 14.42], [5.552, 9.393, 13.155], [0.898, 5.962, 15.674], [6.144, 8.148, 11.475], [3.532, 3.084, 12.256], [7.005, 7.449, 17.591], [9.504, 7.142, 14.227], [1.096, 1.487, 18.055]]}, "notes_on_the_results": {"known_limit": "Where our DFT code holds a lanthanide's 4f shell in the core, it uses pslibrary's PAW files with an added f projector. That projector was set by agreement with VASP, so a repeat in VASP isn't wholly independent. "}, "run_times": ["melt and quench of 2 cells with the learned potential PET-MAD, 64 runs (163 atoms): 3,008 to 5,317 s each on 4 vCPUs (AMD EPYC, Intel Xeon).", "r²SCAN relaxation in our DFT code, 128 runs (163 atoms): 132 to 800 s each on 16 vCPUs (AMD EPYC, Intel Xeon).", "HSE06 single point in our DFT code, 4 runs (163 atoms): 485 to 1,202 s each on 16 vCPUs (AMD EPYC, Intel Xeon)."]}